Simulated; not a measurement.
{"formula": "KYSiSe4", "space_group": "P2_1", "property": "orbital make-up of the electronic states", "method": {"name": "r²SCAN+rVV10, with Löwdin's projections of the states", "program": "our DFT code", "known_error": "In our tests on 61 crystals, our DFT code and VASP agreed within 0.05 eV on a centre and 1 point on a share nine times in ten, but another choice of orbitals often changes a share by 10 to 60% of itself, and typically moves a centre by 0.1 eV, or by 0.3 for an early metal's d and 0.7 for a metal's p."}, "notes": ["Our DFT code projects the states on free atoms' orbitals, made orthogonal by Löwdin's method, and our own script averages over energy, so counts and shares are approximate.", "A shell's centre is the mean energy of the middle 80% of its filled states, over all its element's atoms, and its marks are the means around their 10% and 90% points. Its count includes its share of the bonds, so a formally empty shell has one too.", "Energies are from the valence-band top, and states are counted down to −17 eV. A shell may have gaps between its marks, so its centre is a mean and needn't be a level. Weight in a distant band can pull a mark far out, and the centre too.", "The shares of the highest filled and the lowest empty state are means over any states that are degenerate with them. Those within 0.3 eV can differ, since a flatter band nearby can outweigh that state.", "The rest of the states lies in shells that aren't named, such as most elements' outer s, or in no orbital, as between the atoms. Most metals' empty p shells aren't projected on, so their neighbours' counts and shares take in part of that weight.", "The d shell of Y is wide enough to take in part of the neighbours' states, so its weight in the filled states can be too high.", "These states are calculated without spin–orbit coupling, which would split Se 4p.", "The remaining notes are on the crystal's structure and ground state.", "The gap in r²SCAN+rVV10 is typically 20 to 30% too narrow, by our tests."], "structure": {"cell": {"a": 6.638, "b": 6.911, "c": 8.797, "beta": 108}, "sites": [["K", "2a", 0.245, 0, 0.4382], ["Y", "2a", 0.2679, 0.9886, 0.948], ["Si", "2a", 0.282, 0.5256, 0.1781], ["Se", "2a", 0.0741, 0.5817, 0.9241], ["Se", "2a", 0.0845, 0.526, 0.3438], ["Se", "2a", 0.469, 0.263, 0.7733], ["Se", "2a", 0.4864, 0.2552, 0.2097]], "relaxed_in": "r²SCAN+rVV10", "starting_structure": "a calculated one from the Open Quantum Materials Database"}, "values": {"filled_shells": {"K 3p": {"electrons_per_atom": 6.0, "centre_eV": -13.24, "lower_mark_eV": -13.4, "upper_mark_eV": -13.0}, "Y 4d": {"electrons_per_atom": 1.7, "centre_eV": null, "lower_mark_eV": null, "upper_mark_eV": -0.6}, "Si 3p": {"electrons_per_atom": 2.3, "centre_eV": null, "lower_mark_eV": null, "upper_mark_eV": -2.5}, "Se 4p": {"electrons_per_atom": 4.7, "centre_eV": -1.87, "lower_mark_eV": -4.4, "upper_mark_eV": -0.4}}, "shares_within_0.3_eV_of_the_valence_band_top_percent": {"Se 4p": 94, "Y 4d": 3, "the rest": 3}, "shares_within_0.3_eV_of_the_conduction_band_bottom_percent": {"Y 4d": 59, "Se 4p": 14, "Si 3p": 2, "the rest": 24}, "shares_of_the_highest_filled_state_percent": {"Se 4p": 92, "Y 4d": 4, "the rest": 3}, "shares_of_the_lowest_empty_state_percent": {"Y 4d": 60, "Se 4p": 16, "Si 3p": 3, "the rest": 21}}, "ground_state": {"method": "r²SCAN+rVV10", "program": "our DFT code", "energy_above_hull_meV_per_atom": 0, "magnetic_order": "none"}, "notes_on_the_results": {"notes": ["Part of Y 4d lies far down, among the s bands, which pull its lower mark down to −11.1 eV, and can pull its centre too, which comes out at −2.80 eV, so neither is given as a value.", "Part of Si 3p lies far down, among the s bands, which pull its lower mark down to −12.3 eV, and can pull its centre too, which comes out at −5.83 eV, so neither is given as a value.", "The highest energy at which K 3p holds most of the states is −13.03 eV, and the next band begins 0.55 eV above that."]}, "run_times": {"this_property": ["Our DFT code, r²SCAN+rVV10 single point with density of states (14 atoms, 48 k-points, 504-point k-mesh for the density of states): 59 s on 16 vCPUs (AMD EPYC)."]}}